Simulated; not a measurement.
{"formula": "CoSi2", "space_group": "Fm-3m", "property": "lattice thermal conductivity", "of": {"temperature_K": 600}, "method": {"name": "the phonons' Boltzmann equation with three-phonon, four-phonon and isotope scattering but none by electrons, and wave-like tunnelling between branches, on forces from r²SCAN", "program": "The DFT code, phono3py 4.13 and FourPhonon 1.3, with our own scripts for the force constants", "known_error": "In our test on six metals, against the lattice's part in published calculations that have the electrons' scattering, three came within 15% and three were about 2 to 4 times too high, and four carbides and nitrides that we checked for their high values were 4 to 9 times too high."}, "notes": ["The conductivity is a mean over directions, for the perfect lattice as it is at 0 K, whether or not that survives to this temperature.", "The force constants were fitted to the forces in 70 randomly displaced supercells, without the long-range forces of Born charges, which need a gap.", "In r²SCAN the crystal has no gap, or one of under 0.1 eV. Heat that electrons carry, which is most of a good metal's, is left out, and so is their scattering of phonons. In our test, InAs, InSb and black phosphorus, whose calculated gaps are under 0.1 eV, came within 13% of their measured conductivities. Cu, TiC and θ-TaN came within 15% of the lattice's part in published calculations that have that scattering, but W was 4 times as high. Al was about 2 to 3.5 times as high as published even without it.", "The strongest bonds set the cubic forces' share, which says little of a loosely held atom.", "The carriers' medians are weighted by the heat that each mode carries, and that of the free path needn't be the product of the other two. These medians follow whichever modes still carry the heat, so more scattering can raise them.", "Branches are counted from the lowest at each wavevector.", "The phonons' mesh has 4,913 wavevectors, and a listed mode's share of the heat is that of all its equivalent wavevectors together. The modes nearest Γ also stand for the longer waves that the mesh misses, so their shares, and those of the lowest frequencies, depend on the mesh.", "Tunnelling between branches is in the conductivity, and is left out of the shares of the heat and of the medians. Tunnelling isn't calculated again for any figure in grains, with one isotope or without four-phonon scattering.", "The grains' walls are taken to scatter every phonon.", "The heat capacity and the diffusivity too are the vibrations' alone.", "The supercells' electrons are smeared by 0.2 eV, which weakens any anomaly that comes from the Fermi surface.", "Wavevectors q are in the reciprocal axes of the conventional cell."], "structure": {"cell": {"a": 5.315}, "sites": [["Co", "4a", 0, 0, 0], ["Si", "8c", 0.25, 0.25, 0.25]], "relaxed_in": "r²SCAN", "starting_structure": "a measured one from the Crystallography Open Database"}, "values": {"conductivity_W_per_m_K": 11, "isotopically_pure_conductivity_W_per_m_K": 11, "conductivity_in_100_nm_grains_W_per_m_K": 8.9, "lattice_thermal_diffusivity_mm2_per_s": 3.5, "isochoric_heat_capacity_MJ_per_m3_K": 3.17, "heat_carriers": {"median_free_path_nm": 8.9, "median_speed_km_per_s": 3.9, "median_lifetime_ps": 2.1, "percent_of_heat_capacity_that_carries_half_the_heat": 4.1}, "frequency_below_which_heat_is_carried_cm-1": {"50%": 137, "90%": 306}, "percent_of_heat_by_frequency_cm-1": {"0 to 50": 8, "50 to 100": 26, "100 to 150": 21, "150 to 200": 18, "200 to 250": 6, "250 to 300": 8, "300 to 350": 8, "over 350": 3}, "percent_of_heat_by_branch": {"1": 21, "2": 28, "3": 37, "4": 3, "5": 3, "6": 6, "7 to 9": 3}, "modes_that_carry_the_most_heat": [{"branch": 3, "at": "q = (1/17, 1/17, 1/17)", "equivalent_wavevectors": 8, "frequency_cm-1": 53, "speed_km_per_s": 8.2, "lifetime_ps": 33, "percent_of_heat": 6.6}, {"branch": 3, "at": "q = (3/17, 1/17, 1/17)", "equivalent_wavevectors": 24, "frequency_cm-1": 94, "speed_km_per_s": 7.4, "lifetime_ps": 8.4, "percent_of_heat": 3.0}, {"branch": 3, "at": "q = (2/17, 0, 0)", "equivalent_wavevectors": 6, "frequency_cm-1": 54, "speed_km_per_s": 7.2, "lifetime_ps": 24, "percent_of_heat": 2.6}, {"branch": 3, "at": "q = (2/17, 2/17, 0)", "equivalent_wavevectors": 12, "frequency_cm-1": 83, "speed_km_per_s": 7.5, "lifetime_ps": 12, "percent_of_heat": 2.4}, {"branch": 3, "at": "q = (3/17, 3/17, 1/17)", "equivalent_wavevectors": 24, "frequency_cm-1": 125, "speed_km_per_s": 7.0, "lifetime_ps": 4.9, "percent_of_heat": 1.4}, {"branch": 2, "at": "q = (3/17, 1/17, 1/17)", "equivalent_wavevectors": 24, "frequency_cm-1": 50, "speed_km_per_s": 4.1, "lifetime_ps": 12, "percent_of_heat": 1.3}, {"branch": 2, "at": "q = (2/17, 0, 0)", "equivalent_wavevectors": 6, "frequency_cm-1": 32, "speed_km_per_s": 4.3, "lifetime_ps": 32, "percent_of_heat": 1.3}, {"branch": 1, "at": "q = (2/17, 0, 0)", "equivalent_wavevectors": 6, "frequency_cm-1": 32, "speed_km_per_s": 4.3, "lifetime_ps": 32, "percent_of_heat": 1.3}], "heat_capacity_weighted_anharmonic_linewidth_percent_of_frequency": 1.8, "cubic_forces_at_classical_thermal_displacements_percent_of_harmonic": 24, "four_phonon_percent_of_heat_carrying_phonons_scattering": 10, "tunnelling_percent_of_conductivity": 3}, "ground_state": {"method": "r²SCAN", "program": "dft", "energy_above_hull_meV_per_atom": 0, "magnetic_order": "none"}, "notes_on_the_results": {"notes": ["The conductivity would be 13% higher without four-phonon scattering, and 7% lower in the relaxation-time approximation.", "Our own correction for the longest sound waves, which phono3py's mesh samples poorly, gives 7% of the conductivity.", "A separate calculation of its harmonic spectrum, by frozen waves, found no imaginary mode at its own wavevectors."]}, "run_times": {"this_property": ["Drawing of randomly displaced supercells: 1 s on 4 vCPUs (Intel Xeon).", "r²SCAN single point, 70 runs: from 7 s (18 atoms, 84 k-points) to 95 s (30 atoms, 126 k-points) on 16 vCPUs, summing to 29 min.", "r²SCAN single point, 4 runs (18 atoms, 4×4×4 k-mesh): 25 to 30 s each on 4 vCPUs, summing to 1.8 min.", "phono3py and FourPhonon, phonon Boltzmann transport with three-phonon scattering and randomly sampled four-phonon processes, after a fit of force constants to given forces (3 atoms, 4,913 three-phonon q-points): 99 s on 16 vCPUs (AMD EPYC).", "Together these used 8.2 vCPU-hours."]}}